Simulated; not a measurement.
{"subject": "Segregation of Ru in place of Si to the coincidence interface of tetragonal WSi2(110) with Ti-terminated TiN(111)", "series": ["Guests in place of Si at the coincidence interface of tetragonal WSi2(110) with Ti-terminated TiN(111), in which the guest changes", "Ru in place of Si at the interfaces of WSi2 (C11b), in which the other material or the faces that meet changes"], "method": "Plane-wave PAW r²SCAN, at a cutoff of 510 eV, with no spin–orbit coupling, zero-point energy or entropy. The periodic cell has 135 sites and one guest for every 0.71 nm² of the interface, 9.0 Å from its images. Its size is fixed, and its second interface, whose atoms are held, is 13.6 Å away across the WSi2. The learned potential PET-MAD proposed forms at the interface from 63 starts. r²SCAN relaxed 6 of those forms, mostly the likeliest to be lowest. The perfect crystal, in a cell of 81 sites, was searched likewise. Throughout, the perfect crystal included, the guest replaces one Si atom. It may prefer another sort of site, which isn't compared here. A guest beside a vacancy wasn't tried, and a large one may lie lower there. Nor was it tried on the sites of the TiN or inside that, where it may lie lower. Relaxations ran to 0.015 eV/Å, looser than the program's default, on 6 k-points with a Gaussian smearing of 0.25 eV. Each energy is a single point on 35 k-points, at a smearing of 0.15 eV, with a search for lower electronic states, extrapolated to no smearing. In those the program solves a few k-points and interpolates to the rest, which isn't its default, and the search's trials take a coarser mesh. The other cells' meshes are about as dense. The other methods are such single points on r²SCAN's lowest structures, scaled to their own volume of WSi2: PBEsol (480 eV, lengths × 0.9988) and RPBE (480 eV, lengths × 1.011). Neighbours are an element's atoms up to 1.25 times as far as its nearest. A segregation energy is a form's energy less that of the guest's lowest form in the perfect crystal, so a negative one means that the interface binds it. The perfect crystal's lowest form was also relaxed in r²SCAN in a cell of 432 sites. That changes its lowest energy by -0.05 eV in r²SCAN, -0.03 eV in PBEsol and -0.04 eV in RPBE, and the segregation energies count from there. Whether the guest would dissolve or precipitate isn't tested.", "known_errors": "In our tests on 6 cases at interfaces, twice the area moved the lowest segregation energy by 0.04 eV on average (8% of the mean size, and at most 0.11 eV), and the change in the work of separation by 0.07 eV on average (8% of the mean size, and at most 0.18 eV). Harder searches on other potentials found a form over 0.05 eV lower, in the bulk or at the interface, in none of 20 random cases, and on the faces in 4 of 20. None of those tests had a compound wire or SiO2. In MoSi2 and WSi2 a defect's energy can converge slowly with the cell's size. So a weak binding's sign may differ at a lower coverage. ", "lab_check": "Too few measurements could be compared to pass or fail our segregation energies at interfaces. Against the only one, a loosely measured enthalpy at Al's interface with Al₂O₃, r²SCAN bound the guest too weakly, by 57% of the measured size.", "clean_interface": {"method": "r²SCAN", "surface_cells_of_wire_and_partner": [4, 9], "angle_between_their_shortest_lattice_vectors_deg": 0.2, "wire_strain_percent": 0, "partner_principal_strains_percent": [1.2, 0.4], "wire_thickness_A": 13.6, "partner_thickness_A": 9.6, "wire_atoms_in_a_full_layer": 12, "wire_atoms_added_at_the_interface": 0, "wires_outer_layers": [{"atoms": 12, "spacing_from_the_partners_first_layer_A": 2.34}], "pairs_across_the_interface": {"Si-N": {"shortest_A": 3.49}, "Si-Ti": {"shortest_A": 2.46, "within_3.25_A": {"pairs_per_nm2": 19.7, "mean_A": 2.66}}, "W-N": {"shortest_A": 3.62}, "W-Ti": {"shortest_A": 2.55, "within_3.86_A": {"pairs_per_nm2": 26.8, "mean_A": 3.32}}}, "work_of_separation_J_m2": 4.49, "work_of_parting_one_layer_within_the_wire_J_m2": 4.3, "found_by": "learned potentials' searches over translations and the number of the wire's formula units, with the lowest forms relaxed in r²SCAN. The orientation and termination were chosen, and the interface was kept sharp."}, "in_the_perfect_crystal": [{"form": "in place of Si", "r²SCAN": {"site_without_the_guest": {"neighbours": "9 Si at a mean 2.88 Å and 5 W at a mean 2.61 Å", "Voronoi_volume_A3": 13.4}, "guest_to_neighbours_A": {"W": [2.51, 2.72, 2.72, 2.73, 2.73], "Si": [2.53, 2.53, 2.53, 2.53, 2.67]}, "guest_Voronoi_volume_A3": 13.4, "largest_move_of_the_host_A": 0.07, "guest_Bader_charge_e": -0.52, "guest_Hirshfeld_moment_muB": 0.0}, "PBEsol": {"guest_Hirshfeld_moment_muB": 0.0}, "RPBE": {"guest_Hirshfeld_moment_muB": 0.0}}], "at_the_interface": [{"form": "in place of Si, 1.1 Å from the plane", "such_places_per_nm2": 1.41, "r²SCAN": {"site_without_the_guest": {"neighbours": "4 Si at a mean 2.66 Å, 4 W at a mean 2.63 Å, 3 Ti at a mean 2.89 Å and 3 N at a mean 3.89 Å", "Voronoi_volume_A3": 14.3}, "guest_off_that_site_A": 0.32, "guest_to_neighbours_A": {"W": [2.55, 2.67, 2.67, 3.0], "Ti": [2.59, 2.59, 3.18], "Si": [2.6, 2.6, 2.7, 2.82], "N": [3.3, 4.0, 4.0]}, "guest_Voronoi_volume_A3": 14.5, "largest_move_of_the_host_A": 0.14, "guest_Bader_charge_e": -0.88, "guest_Hirshfeld_moment_muB": 0.0, "segregation_energy_eV": -2.55}, "PBEsol": {"guest_Hirshfeld_moment_muB": 0.0}, "RPBE": {"guest_Hirshfeld_moment_muB": 0.0}}, {"form": "in place of Si, 1.1 Å from the plane (the roomiest site)", "such_places_per_nm2": 1.41, "r²SCAN": {"site_without_the_guest": {"neighbours": "4 W at a mean 2.63 Å, 6 Si at a mean 2.85 Å, 3 Ti at a mean 2.92 Å and 3 N at a mean 3.95 Å", "Voronoi_volume_A3": 14.3}, "guest_to_neighbours_A": {"W": [2.52, 2.67, 2.67, 3.0], "Ti": [2.57, 2.58], "Si": [2.62, 2.62, 2.71, 2.82], "N": [3.36, 3.88, 3.89]}, "guest_Voronoi_volume_A3": 14.5, "largest_move_of_the_host_A": 0.11, "guest_Bader_charge_e": -0.89, "guest_Hirshfeld_moment_muB": 0.0, "segregation_energy_eV": -2.5}}, {"form": "in place of Si, 1.1 Å from the plane", "such_places_per_nm2": 2.82, "r²SCAN": {"site_without_the_guest": {"neighbours": "4 W at a mean 2.62 Å, 4 Si at a mean 2.64 Å, 2 Ti at a mean 2.71 Å and 3 N at a mean 3.94 Å", "Voronoi_volume_A3": 14.2}, "guest_off_that_site_A": 0.35, "guest_to_neighbours_A": {"Ti": [2.53, 2.53], "Si": [2.55, 2.59, 2.67, 2.92], "W": [2.66, 2.67, 2.69, 3.0], "N": [3.31, 3.84, 3.84]}, "guest_Voronoi_volume_A3": 14.4, "largest_move_of_the_host_A": 0.16, "guest_Bader_charge_e": -0.93, "guest_Hirshfeld_moment_muB": 0.0, "segregation_energy_eV": -2.3}}, {"form": "in place of Si, 1.1 Å from the plane", "such_places_per_nm2": 2.82, "r²SCAN": {"site_without_the_guest": {"neighbours": "4 Si at a mean 2.63 Å, 4 W at a mean 2.64 Å and 3 Ti at a mean 2.90 Å", "Voronoi_volume_A3": 14.2}, "guest_off_that_site_A": 0.35, "guest_to_neighbours_A": {"Si": [2.53, 2.58, 2.64, 2.92], "Ti": [2.53, 2.55, 3.15], "W": [2.67, 2.68, 2.69, 3.0], "N": [3.26, 3.93, 3.95]}, "guest_Voronoi_volume_A3": 14.4, "largest_move_of_the_host_A": 0.19, "guest_Bader_charge_e": -0.93, "guest_Hirshfeld_moment_muB": 0.0, "segregation_energy_eV": -2.29}}, {"form": "in place of Si, 1.4 Å from the plane", "such_places_per_nm2": 1.41, "r²SCAN": {"site_without_the_guest": {"neighbours": "1 Ti at a mean 2.47 Å, 6 Si at a mean 2.73 Å and 4 W at a mean 2.57 Å", "Voronoi_volume_A3": 13.2}, "guest_off_that_site_A": 0.57, "guest_to_neighbours_A": {"Ti": [2.23], "W": [2.54, 2.77, 2.78, 3.0], "Si": [2.57, 2.58, 2.66, 2.87]}, "guest_Voronoi_volume_A3": 14.9, "largest_move_of_the_host_A": 0.3, "guest_Bader_charge_e": -0.73, "guest_Hirshfeld_moment_muB": 0.0, "segregation_energy_eV": -1.42}}, {"form": "in place of Si, 0.8 Å from the plane (the tightest site)", "such_places_per_nm2": 1.41, "r²SCAN": {"site_without_the_guest": {"neighbours": "1 Ti at a mean 2.46 Å, 4 W at a mean 2.58 Å and 6 Si at a mean 2.71 Å", "Voronoi_volume_A3": 13.0}, "guest_off_that_site_A": 0.62, "guest_to_neighbours_A": {"Ti": [2.23], "Si": [2.53, 2.56, 2.62, 2.89], "W": [2.58, 2.78, 2.82, 3.02]}, "guest_Voronoi_volume_A3": 14.8, "largest_move_of_the_host_A": 0.35, "guest_Bader_charge_e": -0.73, "guest_Hirshfeld_moment_muB": 0.0, "segregation_energy_eV": -1.34}}], "lowest_form": {"segregation_energy_eV": {"r²SCAN": -2.55, "PBEsol": -2.38, "RPBE": -2.23}, "agreement": "The methods agree on the sign. In r²SCAN, PBEsol and RPBE the interface binds the guest. They span 0.32 eV, or 13% of the largest."}, "cohesion": {"method": "The cell is parted between its two materials by 13 Å of vacuum, with a dipole correction, and relaxed. The change in the work of separation is the guest's energy on the faces less that in its lowest form at the interface (Rice and Wang's measure), so a positive one strengthens it and a negative one embrittles it. This is ideal brittle parting, with no plasticity, and it matters only as far as the guest gathers there. r²SCAN relaxed 2 of the potential's forms on the faces. The two materials stay joined at the cell's second interface.", "lab_check": "This sort missed its lab check, of the sign of a guest's effect on adhesion. With the guest in the lowest form that counted on either face, r²SCAN (in some cases r²SCAN+rVV10) had the right sign in 12 of 13 cases where it lowers a measured adhesion, and in 6 of 11 where it raises one (3 of 11 before we found values on oxides' faces unsound, and stopped counting them). With the guest kept on the wire's face those were 9 of 13 and 9 of 11. Most of the measurements are loose, and a bare face can be far more reactive than a real one.", "doubts": ["Some of these results are doubtful; see the notes after them."], "with_the_guest_on_the_face_of_the_wire": {"form": "in place of Si, 0.2 Å beyond the outermost plane of the face of WSi2", "r²SCAN": {"site_without_the_guest": {"neighbours": "4 Si at a mean 2.62 Å and 4 W at a mean 2.62 Å"}, "guest_to_neighbours_A": {"Si": [2.56, 2.65, 2.65, 2.75], "W": [2.57, 2.58, 2.58, 2.8]}, "largest_move_of_the_host_A": 0.07, "guest_Bader_charge_e": -0.39, "guest_Hirshfeld_moment_muB": 0.2, "change_in_work_function_eV": 0.37, "segregation_energy_eV": -3.55}, "PBEsol": {"guest_Hirshfeld_moment_muB": 0.0}, "RPBE": {"guest_Hirshfeld_moment_muB": 0.0}, "change_in_work_of_separation_eV_per_guest": {"r²SCAN": -1.0, "PBEsol": -0.92, "RPBE": -1.0}, "at_this_coverage": {"r²SCAN": {"J_m2": -0.23, "percent_of_the_clean_work": -5.0}}, "agreement": "The methods agree on the sign. In r²SCAN, PBEsol and RPBE it lowers the work of separation of the interface. They span 0.08 eV, or 8% of the largest."}, "with_the_guest_on_the_face_of_the_other_material": {"form": "1.8 Å beyond the outermost plane of the face of TiN, with one Si site left empty on the other face", "r²SCAN": {"site_without_the_guest": {"neighbours": "4 Si at a mean 2.62 Å and 4 W at a mean 2.62 Å"}, "guest_to_neighbours_A": {"Ti": [2.38, 2.38, 2.4]}, "largest_move_of_the_host_A": 0.11, "guest_Bader_charge_e": -1.21, "guest_Hirshfeld_moment_muB": 0.1, "change_in_work_function_eV": -0.25, "segregation_energy_eV": -1.7}, "PBEsol": {"guest_Hirshfeld_moment_muB": 0.04}, "RPBE": {"guest_Hirshfeld_moment_muB": 0.06}, "change_in_work_of_separation_eV_per_guest": {"r²SCAN": 0.85, "PBEsol": 1.25, "RPBE": 0.63}, "at_this_coverage": {"r²SCAN": {"J_m2": 0.19, "percent_of_the_clean_work": 4.3}}, "agreement": "The methods agree on the sign. In r²SCAN, PBEsol and RPBE it raises the work of this parting, which isn't the easiest. They span 0.62 eV, or 50% of the largest."}, "notes_on_the_results": {"doubts": ["In r²SCAN, PBEsol and RPBE, on the faces, the cell without the guest is magnetic, and the guest can change its moments.", "The clean WSi2 parts more easily within itself, so this isn't where the joint would break, and its own atoms may also gain by staying on the other face."]}}, "structure": {"about": "The lowest form at the interface, relaxed in r²SCAN, in Å, from the guest outwards. The interface is normal to z.", "cell": [[9.029, 0.0, 0.0], [4.46, 7.851, 0.0], [1.113, 0.648, 23.214]], "atoms": "Ru 0.00 0.00 0.00; W 2.17 1.26 -0.42; Ti 0.59 -1.42 2.08; Ti -0.95 1.22 2.08; Si -0.12 2.58 -0.26; Si 2.19 -1.38 -0.26; W -2.33 1.25 -0.38; W -0.07 -2.64 -0.38; Si -2.29 -1.33 -0.57; Si 1.02 0.59 -2.56; W -1.20 -0.70 -2.67; Ti 2.01 1.17 2.17; N 0.55 0.32 3.24; Ti -2.42 -1.41 1.91; Si -1.21 1.90 -2.60; Si 1.05 -2.00 -2.60; N -0.92 -2.29 3.15; N -2.44 0.33 3.15; W 1.03 3.23 -2.61; W 3.32 -0.71 -2.61; Si -3.48 0.61 -2.60; Si -1.19 -3.32 -2.60; Ti 3.63 -1.39 2.04; Ti 0.59 3.84 2.04; N 2.12 -2.28 3.15; N -0.94 2.98 3.15; Ti -0.91 -0.53 4.38; Si -4.56 -0.14 -0.23; Si -2.37 -3.90 -0.23; Si 3.29 1.91 -2.60; N 3.59 0.35 3.18; N 2.07 2.95 3.18; Si -3.47 -2.02 -2.65; Si -0.09 -0.06 -4.89; Ti 2.10 -0.54 4.40; Ti 0.56 2.09 4.40; Si 4.46 2.59 -0.26; W -4.60 -2.68 -0.40; Ti 0.62 -3.16 4.32; Ti -2.44 2.10 4.32; W 2.16 1.25 -4.88; Si -0.10 2.56 -4.87; Si 2.18 -1.35 -4.87; N -3.91 -2.27 3.16; Ti 5.05 1.22 1.97; Ti 3.56 3.79 1.97; W -2.36 1.25 -4.89; W -0.08 -2.67 -4.89; Si -2.34 -1.36 -4.89; N 0.59 -1.40 5.61; N -0.93 1.21 5.61; Ti -3.92 -0.53 4.36; Ti -2.40 -3.15 4.36; Ti 3.59 2.09 4.37; N 2.10 1.22 5.64; N -2.41 -1.40 5.61; N 5.07 2.95 3.15; Si -4.62 -0.06 -4.88; Si -2.33 -3.99 -4.88; N 3.63 -1.39 5.61; N 0.58 3.85 5.61; W 5.52 3.21 -2.62; Ti 0.61 0.35 6.88; Si 4.41 2.57 -4.89; Si -5.70 -3.32 -2.65; W -4.60 -2.68 -4.89; Si 1.03 0.60 -7.14; Ti -0.88 -2.27 6.85; Ti -2.41 0.35 6.85; W -1.23 -0.72 -7.14; Ti 2.13 -2.24 6.81; Ti -0.90 2.96 6.81; Si -1.26 1.90 -7.16; Si 1.03 -2.04 -7.16; Ti -5.41 -3.15 4.32; N 5.10 1.21 5.60; N 3.57 3.84 5.60; Si 6.68 3.89 -0.53; Ti 3.61 0.35 6.89; Ti 2.09 2.96 6.89; Ti 6.54 3.81 1.93; W 1.00 3.21 -7.15; W 3.28 -0.72 -7.15; Si -3.49 0.60 -7.16; Si -1.20 -3.33 -7.16; Si 3.26 1.90 -7.15; N -0.90 -0.52 8.06; Ti -3.90 -2.27 6.85; Si -3.49 -2.03 -7.15; N 2.12 -0.52 8.06; N 0.59 2.10 8.06; N 0.61 -3.13 8.00; N -2.42 2.08 8.00; N -3.90 -0.52 8.07; N -2.38 -3.14 8.07; Ti 5.08 2.96 6.81; N 3.61 2.10 8.06; Ti 0.62 -1.41 9.17; Ti -0.91 1.24 9.17; Si -6.86 -3.99 -4.90; Si -0.14 -0.08 -9.38; N 6.59 3.83 5.57; Ti 2.13 1.24 9.26; W 5.51 3.21 -7.16; Ti -2.40 -1.40 9.29; W 2.14 1.25 -9.40; Si -5.73 -3.34 -7.15; Si -2.35 -1.37 -9.37; Si -0.14 2.55 -9.43; Si 2.15 -1.38 -9.43; W -2.39 1.24 -9.43; W -0.10 -2.69 -9.43; Ti 3.62 -1.42 9.21; Ti 0.55 3.84 9.21; N -5.37 -3.13 7.99; Si -4.64 -0.07 -9.44; Si -2.35 -4.00 -9.44; Ti 5.13 1.25 9.21; Ti 3.62 3.84 9.21; Si 4.38 2.55 -9.47; W -4.63 -2.70 -9.39; Si 0.97 0.57 -11.48; W -0.14 -0.08 11.59; Si 2.09 -1.37 11.45; Si -0.16 2.50 11.45; Si -0.17 -2.64 11.42; Si -2.38 1.16 11.42; Ti 6.60 3.84 8.96; Si -3.49 -2.03 -11.46; W 4.36 -0.08 11.57; W 2.09 3.83 11.57; Si -6.87 -4.00 -9.48; Si 4.32 2.52 11.45; Si -4.58 -2.67 11.43; W 6.60 3.84 11.51"}, "run_times": ["relaxations with the learned potential PET-MAD, which propose the guest's sites, 3 runs (81 to 135 atoms): 49 to 177 s each on 16 vCPUs (AMD EPYC, Intel Xeon).", "r²SCAN relaxation, 11 runs (81 to 135 atoms): 44 to 1,116 s each on 8 vCPUs (AMD EPYC, Intel Xeon).", "r²SCAN single point, with a search for lower electronic states, in the DFT code, 4 runs (81 atoms): 262 to 953 s each on 8 vCPUs (AMD EPYC, Intel Xeon).", "PBEsol stresses of the perfect crystal, for its lattice, in the DFT code (3 atoms): 22 s on 16 vCPUs (AMD EPYC).", "PBEsol single point, with a search for lower electronic states, in the DFT code, 4 runs (81 atoms): 102 to 263 s each on 8 vCPUs (AMD EPYC, AMD EPYC 9755, Intel Xeon).", "RPBE stresses of the perfect crystal, for its lattice, in the DFT code (3 atoms): 25 s on 16 vCPUs (AMD EPYC).", "RPBE single point, with a search for lower electronic states, in the DFT code, 4 runs (81 atoms): 160 to 335 s each on 8 vCPUs (AMD EPYC, Intel Xeon, Intel Xeon Platinum 8259CL).", "r²SCAN single point, with a search for lower electronic states, in the DFT code, 7 runs (135 atoms): 463 to 1,462 s each on 16 vCPUs (AMD EPYC, Intel Xeon).", "PBEsol single point, with a search for lower electronic states, in the DFT code, 2 runs (135 atoms): 356 to 747 s each on 16 vCPUs (AMD EPYC, Intel Xeon).", "RPBE single point, with a search for lower electronic states, in the DFT code, 2 runs (135 atoms): 260 to 429 s each on 16 vCPUs (AMD EPYC, Intel Xeon).", "r²SCAN relaxation, 4 runs (135 atoms): 772 to 2,509 s each on 16 vCPUs (AMD EPYC, Intel Xeon).", "r²SCAN single point, with a search for lower electronic states, in the DFT code (135 atoms): 134 s on one H200.", "r²SCAN single point, with a search for lower electronic states, in the DFT code, in which at least one calculation stopped for want of memory, 2 runs: 189 to 261 s each on 16 vCPUs (Intel Xeon, Intel Xeon 6975P-C).", "r²SCAN single point, with a search for lower electronic states, in the DFT code, 4 runs (135 to 432 atoms): 64 to 177 s each on one H100.", "PBEsol single point, with a search for lower electronic states, in the DFT code, 4 runs (135 to 432 atoms): 25 to 64 s each on one H100.", "PBEsol single point, with a search for lower electronic states, in the DFT code (135 atoms): 50 s on one H200.", "RPBE single point, with a search for lower electronic states, in the DFT code, 4 runs (135 to 432 atoms): 25 to 67 s each on one H100.", "RPBE single point, with a search for lower electronic states, in the DFT code (135 atoms): 58 s on one H200.", "r²SCAN relaxation (432 atoms): 22 s on one H100."]}